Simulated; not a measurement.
{"formula": "FeBAs2O6", "space_group": "C2/c", "property": "altermagnetism and spin splitting", "method": {"name": "r²SCAN+U+rVV10 (U = 2.5 eV on Fe)", "program": "dft", "known_error": "Its classing of a given order agreed with a second analysis for all 137 antiferromagnets in our tests, so it is as sure as the calculated order and structure."}, "notes": ["These values belong to the calculated collinear order, which may well not be the real one, and another order would have others.", "The remaining notes are on the crystal's structure and ground state.", "In our tests on oxides, the gap in r²SCAN with a U missed measured ones by 0.5 eV on average, and was about as often too wide as too narrow.", "r²SCAN+U+rVV10 can choose the wrong magnetic order, or give one to a crystal that really has none."], "structure": {"cell": {"a": 13.879, "b": 7.992, "c": 4.903, "beta": 110.89}, "sites": [["Fe", "4e", 0, 0.1146, 0.25], ["B", "4e", 0, 0.8013, 0.25], ["As", "8f", 0.1827, 0.3653, 0.1566], ["O", "8f", 0.0488, 0.2973, 0.0214], ["O", "8f", 0.0742, 0.0918, 0.6798], ["O", "8f", 0.1707, 0.4325, 0.492]], "relaxed_in": "r²SCAN+U+rVV10 (U = 2.5 eV on Fe)", "starting_structure": "a calculated one from the Alexandria database"}, "values": {"is_altermagnet": false, "largest_spin_moment_within_a_sphere_μB": 3.95}, "ground_state": {"method": "r²SCAN+U+rVV10", "program": "dft", "energy_above_hull_meV_per_atom": 139, "magnetic_order": "antiferromagnetic"}, "notes_on_the_results": {"notes": ["In the calculated order, spins are opposed in all of the Fe–Fe pairs at 3.06 Å. The real crystal's pattern can be another.", "It isn't an altermagnet, since an inversion takes one spin's atoms to the other's, which makes the two spins' bands the same at every k-point. None of the orders that were searched is one."]}}